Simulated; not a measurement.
{"formula": "Ba2Ag5AmS6", "space_group": "C2/m", "property": "relaxed structure and formation energy", "method": {"name": "r²SCAN", "program": "dft", "known_error": "On compounds of Pa to Cm in our tests, with or without rVV10, it missed over 50 measured formation enthalpies by 0.07 to 0.08 eV per atom and 147 volumes by 2.2% on average."}, "notes": ["DFT took every step of the relaxation. No distortion of lower symmetry was looked for, except any that an order of spins or orbitals brings, so the crystal may be unstable against one.", "The values with spin–orbit coupling rest on a further run, with no atom moved and the spins started along c. All the others leave it out. With Pa to Cm we haven't tested the coupling's effect on the formation energy against measurement, and it can differ much between functionals and between programs.", "The hull is built from a list of measured and predicted phases of these elements, in the same method. Most of those were relaxed by a learned potential and then loosely by DFT, which in a few left the potential's cell as it was.", "In our tests the cohesive energies of 22 transition metals missed by 0.4 eV per atom on average, and a compound carries its elements' errors in proportion.", "In our tests the cohesive energies of Th to Cm missed by up to 1 eV per atom.", "The density takes Am's mass number as 243.", "A label such as Ag1 counts that element's sites, in the structure's order.", "Our list of phases has no other structure of this formula, so none was compared.", "Nearly all the compounds of Am from which the hull is built are copies of like elements' compounds, so a missing competing phase is likelier than usual.", "A partly filled 5f shell has several states in r²SCAN, and a calculation can end in one that is up to 0.1 eV per atom above the lowest, with another gap and another ranking of the magnetic orders. In our tests against measurement, r²SCAN bound trivalent americium too weakly, by about 0.8 eV for each Am atom, and tetravalent by 0.4. So it can make americium divalent where it really isn't.", "The moments on americium are the spins alone, without the orbital moment. In trivalent americium, the usual kind, the orbital moment cancels the spin, so americium may really have no moment.", "Americium has no stable isotope, so this crystal is radioactive.", "r²SCAN can give a metal moments that are too large, or that the real one lacks, and can choose the wrong order."], "caution": "Some of these results are doubtful; see the notes after them.", "values": {"formation_energy_eV_per_atom": -1.167, "energy_above_hull_meV_per_atom": 0, "cohesive_energy_eV_per_atom": 3.91, "band_gap_eV": 0.0, "states_at_fermi_level_per_eV_per_atom": 0.15, "unenhanced_sommerfeld_coefficient_mJ_per_K2_per_mol_of_atoms": 0.35, "density_g_per_cm3": 6.29, "volume_Å3_per_atom": 23.56, "magnetic_order": "ferromagnetic", "kind_of_order_is_decided_in_this_method": false, "net_moment_μB_per_formula_unit": 6.0, "formation_energy_with_spin_orbit_eV_per_atom": -1.175, "band_gap_with_spin_orbit_eV": 0.0, "states_at_fermi_level_with_spin_orbit_per_eV_per_atom": 0.18, "dimensions_of_bonding": 3, "is_polar": false, "nearest_neighbours_Å": {"Ag–S": 2.4, "Am–S": 2.82, "Ba–S": 3.18}, "neighbours": {"Ag1": "2 S at 2.40 Å (180° apart) and 6 Ag (2 at 2.83 and 4 at 2.98 Å)", "Ag2": "4 S (1 at 2.58, 2 at 2.59 and 1 at 2.70 Å) and 1 Ag at 2.83 Å [AgS₄, with angles of 98, 106, 109 and 118°]", "Ag3": "4 S (1 at 2.57, 2 at 2.62 and 1 at 2.90 Å) and 2 Ag at 2.98 Å [AgS₄, with angles of 90, 97, 108 and 125°]", "Ba": "7 S at 3.18 to 3.29 Å", "Am": "6 S (2 at 2.82 and 4 at 2.85 Å) [AmS₆ octahedron, angles 84 to 96°]", "S1": "1 Ag at 2.58 Å, 2 Am at 2.85 Å and 3 Ba (1 at 3.20 and 2 at 3.29 Å)", "S2": "5 Ag at 2.40 to 2.90 Å and 2 Ba at 3.22 Å", "S3": "3 Ag (1 at 2.57 and 2 at 2.59 Å), 1 Am at 2.82 Å and 2 Ba at 3.18 Å"}, "shortest_distances_of_other_pairs_Å": {"Ag–Am": 3.49, "Ag–Ba": 3.83}, "lowest_mixture_of_other_formulas": [{"formula": "BaAgAmS3", "space_group": "Cmcm", "share_of_atoms": 0.429, "formation_energy_eV_per_atom": -1.722, "structure_is_by_analogy": true}, {"formula": "BaAg8S5", "space_group": "P2_1/m", "share_of_atoms": 0.333, "formation_energy_eV_per_atom": -0.473, "structure_is_from": "the Materials Project"}, {"formula": "BaAg2S2", "space_group": "R-3", "share_of_atoms": 0.238, "formation_energy_eV_per_atom": -1.079, "structure_is_from": "our own calculations"}], "energy_above_that_mixture_meV_per_atom": -15}, "structure": {"cell": {"a": 13.995, "b": 4.229, "c": 11.181, "beta": 94.63}, "sites": [["Ag", "2a", 0, 0, 0], ["Ag", "4i", 0.0192, 0, 0.2542], ["Ag", "4i", 0.3556, 0, 0.0389], ["Ba", "4i", 0.2525, 0, 0.705], ["Am", "2d", 0, 0.5, 0.5], ["S", "4i", 0.1279, 0, 0.452], ["S", "4i", 0.1581, 0, 0.1], ["S", "4i", 0.4131, 0, 0.263]], "relaxed_in": "r²SCAN", "before_relaxation": {"source": "a guess, made by putting other elements into another crystal's structure, with its cell estimated from like compounds, by learned potentials and a fit to DFT's volumes", "space_group": "C2/m", "cell": {"a": 14.069, "b": 4.219, "c": 11.266, "beta": 95.07}, "sites": [["Ag", "2a", 0, 0, 0], ["Ag", "4i", 0.017, 0, 0.2567], ["Ag", "4i", 0.3538, 0, 0.0393], ["Ba", "4i", 0.2524, 0, 0.7061], ["Am", "2d", 0, 0.5, 0.5], ["S", "4i", 0.1274, 0, 0.4514], ["S", "4i", 0.1564, 0, 0.1008], ["S", "4i", 0.4123, 0, 0.263]]}}, "notes_on_the_results": {"notes": ["The states at the Fermi level are averaged over about 0.1 eV. Its bands overlap so little that this average may be what gives it most of them, so they and the Sommerfeld coefficient are only rough.", "Through its 2 S, Ag1 shares corners with 8 Ag (Ag–S–Ag 67 to 139°) and 4 Ba. Through its 4 S, Ag2 shares edges with 3 Ba and 2 Am, and corners with 8 Ag (Ag–S–Ag 67 to 154°) and 3 Ba. Through its 4 S, Ag3 shares edges with 2 Ag and 3 Ba, and corners with 10 Ag (Ag–S–Ag 73 to 154°), 2 Ba and 1 Am. Through its 7 S, Ba shares faces with 2 Ba, edges with 6 Ag, 2 Ba and 3 Am, and corners with 7 Ag and 2 Am. Through its 6 S, Am shares edges with 4 Ag, 6 Ba and 2 Am, and corners with 2 Ag and 4 Ba.", "The formation energy is relative to fcc Ag, bcc Ba, distorted double hcp Am (antiferromagnetic in r²SCAN, unlike the real metal) and orthorhombic S₈.", "The BaAg₂S₂ in the mixture lies 27 meV per atom below a measured form, which is in space group P-3m1 (COD 1509711).", "The relaxed crystal is itself among the listed phases, one built by analogy with a form of Ba₂YAg₅S₆.", "The magnetic order is undecided, since the lowest states are too close to rank with confidence.", "It has no gap, as the valence and conduction bands overlap, by at least 0.14 eV. r²SCAN puts the filled 5f levels of americium too high and the empty ones too low, which can close a gap, and then makes its magnetic order unreliable.", "With spin–orbit coupling it has no gap, as the valence and conduction bands, of both spins together, overlap by at least 0.11 eV. Without it there is none, as they overlap by at least 0.14 eV. The two overlaps come from different k-points, so a change in them needn't all be the coupling's.", "Its bands, in r²SCAN, touch or overlap only slightly, and that functional can close a real gap."]}, "run_times": {"relaxation_and_ground_state": ["r²SCAN single point (14 atoms, 36 k-points, spin-polarised): 2.3 min on 4 vCPUs (Intel Xeon).", "r²SCAN single point, 13 runs (spin-polarised): from 52 s (14 atoms, 180 k-points, light settings) to 9.2 min (28 atoms, 81 k-points, light settings) on 16 vCPUs (Intel Xeon), summing to 40 min.", "r²SCAN relaxation (14 atoms, 120 k-points, spin-polarised, 6 steps): 4.7 min on 16 vCPUs (Intel Xeon).", "r²SCAN single point with band energies, 2 runs (14 atoms, 320 k-points, spin-polarised): 2.3 min (bands at 20 k-points) and 3.6 min (bands at 201 k-points) on 16 vCPUs (Intel Xeon).", "r²SCAN single point with density of states (14 atoms, 60 k-points, 480-point k-mesh for the density of states, spin-polarised): 62 s on 16 vCPUs (Intel Xeon).", "r²SCAN+SOC single point with density of states (14 atoms, 60 k-points, 480-point k-mesh for the density of states): 8.0 min on 16 vCPUs (Intel Xeon).", "r²SCAN+SOC single point with band energies (14 atoms, 60 k-points, bands at 14 k-points): 3.4 min on 16 vCPUs (Intel Xeon).", "Together these used 17 vCPU-hours."]}}